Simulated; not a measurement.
{"formula": "Li3AmO4", "space_group": "I4/mmm", "property": "relaxed structure and formation energy", "method": {"name": "r²SCAN", "program": "dft", "known_error": "On compounds of Pa to Cm in our tests, with or without rVV10, it missed over 50 measured formation enthalpies by 0.07 to 0.08 eV per atom and 147 volumes by 2.2% on average."}, "notes": ["DFT took every step of the relaxation. No distortion of lower symmetry was looked for, except any that an order of spins or orbitals brings, so the crystal may be unstable against one.", "The values with spin–orbit coupling rest on a further run, with no atom moved and the spins started along c. All the others leave it out. With Pa to Cm we haven't tested the coupling's effect on the formation energy against measurement, and it can differ much between functionals and between programs.", "The hull is built from a list of measured and predicted phases of these elements, in the same method. Most of those were relaxed by a learned potential and then loosely by DFT, which in a few left the potential's cell as it was.", "In our tests the cohesive energies of Th to Cm missed by up to 1 eV per atom.", "The density takes Am's mass number as 243.", "A label such as Li1 counts that element's sites, in the structure's order.", "The formation energy is relative to bcc Li, distorted double hcp Am (antiferromagnetic in r²SCAN, unlike the real metal) and O₂ molecules.", "Nearly all the compounds of Am from which the hull is built are copies of like elements' compounds, so a missing competing phase is likelier than usual.", "A partly filled 5f shell has several states in r²SCAN, and a calculation can end in one that is up to 0.1 eV per atom above the lowest, with another gap and another ranking of the magnetic orders. In our tests against measurement, r²SCAN bound trivalent americium too weakly, by about 0.8 eV for each Am atom, and tetravalent by 0.4. So it can make americium divalent where it really isn't.", "The moments on americium are the spins alone, without the orbital moment, which opposes the spin and is usually as large or larger. The real moments on americium, and their order, may be quite different, or they may vanish.", "Americium has no stable isotope, so this crystal is radioactive.", "Its gap is called direct or indirect in the zone of the magnetic cell, which is twice as large as the crystal's primitive cell and folds its bands. r²SCAN puts the filled 5f levels of americium too high and the empty ones too low, so the real gap may be much wider than r²SCAN's, as it was by 1.5 to 2 eV in our tests of three dioxides.", "With spin–orbit coupling a gap in r²SCAN is usually too narrow, so it needn't be nearer the real one than the gap without.", "r²SCAN can choose the wrong magnetic order, or give one to a crystal that really has none."], "structure": {"cell": {"a": 4.406, "c": 8.352}, "sites": [["Li", "2a", 0, 0, 0], ["Li", "4d", 0, 0.5, 0.25], ["Am", "2b", 0, 0, 0.5], ["O", "4c", 0, 0.5, 0], ["O", "4e", 0, 0, 0.2635]], "relaxed_in": "r²SCAN", "before_relaxation": {"source": "a guess, made by putting other elements into another crystal's structure, with its cell estimated from like compounds, by learned potentials and a fit to DFT's volumes", "left_out_as_compressed": true, "compared_with": "the relaxed cell, which is over 3% larger"}}, "values": {"formation_energy_eV_per_atom": -2.37, "energy_above_hull_meV_per_atom": 0, "cohesive_energy_eV_per_atom": 4.67, "band_gap_eV": 1.28, "gap_is_direct": true, "least_direct_gap_eV": 1.28, "density_g_per_cm3": 6.72, "volume_Å3_per_atom": 10.13, "magnetic_order": "antiferromagnetic", "kind_of_order_is_decided_in_this_method": true, "net_moment_μB_per_formula_unit": 0.0, "formation_energy_with_spin_orbit_eV_per_atom": -2.444, "band_gap_with_spin_orbit_eV": 1.09, "dimensions_of_bonding": 3, "is_polar": false, "nearest_neighbours_Å": {"Am–O": 1.98, "Li–O": 2.09}, "neighbours": {"Li1": "6 O at 2.20 Å [LiO₆ octahedron]", "Li2": "6 O (2 at 2.09 and 4 at 2.21 Å) [LiO₆ octahedron]", "Am": "6 O (2 at 1.98 and 4 at 2.20 Å) [AmO₆ octahedron, uneven bonds]", "O1": "4 Li (2 at 2.09 and 2 at 2.20 Å) and 2 Am at 2.20 Å", "O2": "1 Am at 1.98 Å and 5 Li (1 at 2.20 and 4 at 2.21 Å)"}, "shortest_distances_of_other_pairs_Å": {"Li–Li": 3.04, "Li–Am": 3.04}, "lowest_mixture_of_other_formulas": [{"formula": "Li5AmO5", "space_group": "C2/m", "share_of_atoms": 0.458, "formation_energy_eV_per_atom": -2.253, "structure_is_by_analogy": true}, {"formula": "Li4AmO5", "space_group": "I4/m", "share_of_atoms": 0.417, "formation_energy_eV_per_atom": -2.227, "structure_is_by_analogy": true}, {"formula": "AmO2", "space_group": "Fm-3m", "share_of_atoms": 0.125, "formation_energy_eV_per_atom": -3.092}], "energy_above_that_mixture_meV_per_atom": -22}, "notes_on_the_results": {"notes": ["Through its 6 O, Li1 shares edges with 8 Li and 4 Am, and corners with 4 Li (Li–O–Li 180°) and 2 Am. Through its 6 O, Li2 shares edges with 8 Li and 4 Am, and corners with 6 Li (Li–O–Li 174 to 180°). Through its 6 O, Am shares edges with 12 Li, and corners with 2 Li and 4 Am (Am–O–Am 180°).", "Another structure of this formula, one built by analogy with a form of Na₃NpO₄, in space group Fmmm, lies 19 meV per atom above the crystal.", "The relaxed crystal is itself among the listed phases, one built by analogy with a form of Li₃UO₄."]}, "run_times": {"relaxation_and_ground_state": ["r²SCAN single point, 8 runs (spin-polarised): from 8 s (8 atoms, 128 k-points, light settings) to 22 s (8 atoms, 432 k-points) on 4 vCPUs, summing to 1.8 min.", "r²SCAN single point, 4 runs (16 atoms, spin-polarised): from 5 s (64 k-points, light settings) to 10 s (216 k-points) on 16 vCPUs (AMD EPYC), summing to 30 s.", "r²SCAN relaxation (8 atoms, 245 k-points, spin-polarised, 7 steps): 52 s on 4 vCPUs (AMD EPYC).", "r²SCAN relaxation (16 atoms, 216 k-points, spin-polarised, 6 steps): 40 s on 16 vCPUs (AMD EPYC).", "r²SCAN single point with band energies, 2 runs (16 atoms, 216 k-points, spin-polarised): 12 s (bands at 78 k-points) and 13 s (bands at 61 k-points) on 16 vCPUs.", "r²SCAN single point with band energies (16 atoms, 48 k-points, bands at 11 k-points, spin-polarised): 21 s on 4 vCPUs (Intel Xeon).", "r²SCAN+SOC single point with band energies, 2 runs (16 atoms, 48 k-points): 28 s (bands at 11 k-points) and 94 s (with a search for the band edges over many further k-points) on 16 vCPUs (AMD EPYC).", "Together these used 70 vCPU-minutes."]}}